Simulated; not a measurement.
{"formula": "RbLuGeSe3", "space_group": "P2_1/m", "property": "spin–orbit splittings at the band edges", "method": {"name": "r²SCAN with spin–orbit coupling", "program": "dft", "known_error": "In our tests on 11 semiconductors with no atom heavier than tellurium, r²SCAN's split-off energies were typically 5% under the measured ones (in Carrier and Wei, arXiv:cond-mat/0403409), while its gaps are usually too narrow, and its spin splittings have had only one test against measurement (Sakano et al., arXiv:1205.3005)."}, "notes": ["The bands, and so the gap, were made self-consistent with spin–orbit coupling, with no atom moved.", "The crystal has an inversion, which with time reversal keeps every level twofold, so no band's spins are split.", "Coordinates of k are in the reciprocal axes of the conventional cell.", "The remaining notes are on the crystal's structure and ground state.", "The gap in r²SCAN+rVV10 is typically 20 to 30% too narrow, by our tests."], "structure": {"cell": {"a": 8.697, "b": 3.968, "c": 10.98, "beta": 110.93}, "sites": [["Rb", "2e", 0.2295, 0.25, 0.2765], ["Lu", "2e", 0.6313, 0.25, 0.1558], ["Ge", "2e", 0.1269, 0.25, 0.5569], ["Se", "2e", 0.121, 0.25, 0.7777], ["Se", "2e", 0.6062, 0.25, 0.898], ["Se", "2e", 0.6677, 0.25, 0.4228]], "relaxed_in": "r²SCAN+rVV10", "starting_structure": "a calculated one from the Open Quantum Materials Database"}, "values": {"r²SCAN_gap_without_the_coupling_eV": 1.24, "r²SCAN_gap_with_the_coupling_eV": 1.22, "valence_top_at": "near k = (0.5, 0.1, −0.49)", "conduction_bottom_at": "near k = (0.05, 0, 0.17)", "valence_spin_splitting_meV": 0, "valence_spin_splitting_coefficient_α_eV_Å": 0, "conduction_spin_splitting_meV": 0, "conduction_spin_splitting_coefficient_α_eV_Å": 0}, "ground_state": {"method": "r²SCAN+rVV10", "program": "dft", "energy_above_hull_meV_per_atom": 5, "magnetic_order": "none"}, "notes_on_the_results": {"notes": ["Without the coupling, neither edge is a threefold level that lies clear of the other bands, so no split-off energy is given."]}, "run_times": {"this_property": ["r²SCAN single point, 2 runs (12 atoms): 22 s (30 k-points) and 50 s (120 k-points) on 4 vCPUs (Intel Xeon).", "r²SCAN single point with band energies (12 atoms, 30 k-points, bands at 69 k-points): 16 s on 16 vCPUs (Intel Xeon).", "r²SCAN single point with band energies, 2 runs (12 atoms, 30 k-points): 33 s (bands at 30 k-points) and 55 s (bands at 35 k-points) on 4 vCPUs (Intel Xeon).", "r²SCAN+SOC single point with band energies (12 atoms, 30 k-points, with a search for the band edges over many further k-points): 29 s on 16 vCPUs (Intel Xeon).", "Together these used 23 vCPU-minutes."]}}